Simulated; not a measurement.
{"formula": "TiW2", "space_group": "P-3m1", "property": "magnetic moments under pressure", "method": {"name": "r²SCAN, from cells of slightly less and more volume with the shape and atoms relaxed, at 0 K", "program": "dft", "known_error": "In our tests of r²SCAN on three strongly magnetic metals, the net moment's fall with pressure was within 12% of the measured one in two of them, but three times too small in YFe₂, and in 29 crystals whose d ln m/d ln V was 1 or more, another meta-GGA found no magnetic order in half, and typically differed by a factor of two in the rest."}, "notes": ["The values leave out spin–orbit coupling."], "caution": "The crystal's structure or ground state is in some doubt; see the notes after the results.", "structure": {"cell": {"a": 4.487, "c": 2.74}, "sites": [["Ti", "1a", 0, 0, 0], ["W", "2d", "1/3", "2/3", 0.3521]], "relaxed_in": "r²SCAN", "starting_structure": "a guess, made by putting other elements into another crystal's structure, and relaxing or resizing it with learned potentials"}, "values": {"log_moment_slope_with_log_volume": 3.22, "hydrostatic_bulk_modulus_GPa": 237}, "ground_state": {"method": "r²SCAN", "program": "dft", "energy_above_hull_meV_per_atom": 9, "magnetic_order": "antiferromagnetic", "kind_of_order_is_decided_in_this_method": false}, "notes_on_the_results": {"notes": ["With 2% less and more volume (steps of 0.02 in ln V), and the shape and atoms relaxed, in the same magnetic order, the pressure changes by +4.92 and −4.57 GPa, which is a bulk modulus of 237 GPa. Each 1% of volume changes a by 0.37% and c by 0.26%.", "The integral of the spin density's size, which is 0.16 μB per atom, changes by −6.82% when squeezed and by +6.05% when stretched, so d ln m/d ln V is 3.22.", "The remaining notes are on the crystal's structure and ground state.", "The magnetic order is undecided, since the lowest states are too close to rank with confidence. DFT often gives a metal weak moments that the real one lacks, so this one's may not be real."]}, "run_times": {"this_property": ["r²SCAN relaxation in a fixed cell, 9 runs (6 atoms, 960 k-points, spin-polarised): from 11 s (1 step) to 29 s (3 steps) on 16 vCPUs, summing to 2.9 min."]}}